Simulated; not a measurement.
{"formula": "Pb3Mg3(TeO6)(PO4)2", "space_group": "P321", "property": "second-order optical susceptibility", "method": {"name": "r²SCAN perturbation theory to third order, for the electrons at low frequency with the ions held", "program": "The DFT code, with our own scripts for the figures over directions", "known_error": "In our tests on 17 crystals with gaps over 1.5 eV in r²SCAN, a main entry was typically 15% from the one measured with infrared light and at worst 3 times it, in NaNO₂, and small entries were far rougher."}, "notes": ["The response has local fields but no excitons, and keeps r²SCAN's own gap, which is about 4.3 eV on its k-mesh, though a mesh can miss the band edges.", "d is half of χ⁽²⁾, in Voigt's notation with x along a and z along c. Symmetry, and Kleinman's at low frequency, gives the entries that aren't listed, and all change sign in the inverted crystal.", "A powder's d is Kurtz and Perry's root mean square over orientations, which ignores phase matching. The largest d is a size, without its sign.", "Miller's ratio is the powder's d over the cube of the mean linear susceptibility.", "The tests that give the known error had no compound of Pb.", "The values leave out spin–orbit coupling.", "The remaining notes are on the crystal's structure and ground state.", "The gap in r²SCAN is typically 20 to 30% too narrow, by our tests.", "With spin–orbit coupling a gap in r²SCAN is usually too narrow, so it needn't be nearer the real one than the gap without."], "values": {"powder_d_pm_per_V": 3.05, "largest_d_with_pump_and_harmonic_polarised_alike_pm_per_V": 4.42, "light_polarised_for_that_d": "along a", "d_pm_per_V": {"d11": -4.42}, "refractive_indices_for_light_polarised": {"across c": 1.863, "along c": 1.818}, "miller_ratio_pm_per_V": 0.216}, "structure": {"cell": {"a": 8.426, "c": 5.217}, "sites": [["Pb", "3e", 0.4026, 0, 0], ["Mg", "3f", 0.7493, 0, 0.5], ["P", "2d", "1/3", "2/3", 0.5472], ["Te", "1a", 0, 0, 0], ["O", "2d", "1/3", "2/3", 0.2542], ["O", "6g", 0.0878, 0.213, 0.2147], ["O", "6g", 0.1954, 0.7199, 0.6576]], "relaxed_in": "r²SCAN", "starting_structure": "a measured one from the Crystallography Open Database"}, "ground_state": {"method": "r²SCAN", "program": "dft", "energy_above_hull_meV_per_atom": 0, "magnetic_order": "none"}, "run_times": {"this_property": ["r²SCAN DFPT Raman tensors and χ⁽²⁾ with their ground state (23 atoms, 12 k-points, 36-point k-mesh for the density and further k-points of its own for the field's response): 81 s on 16 vCPUs (AMD EPYC)."]}}